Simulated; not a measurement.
{"material": "amorphous Y₀.₆Hf₀.₄O₁.₇ on GaN", "family": "amorphous insulators on GaN and silicon carbide", "design": {"channel": "GaN", "host": "Y", "guest": "Hf", "share": 0.4, "nitrogen": 0}, "what": "one periodic stack of amorphous Y₀.₆Hf₀.₄O₁.₇ and GaN(0001), with two interfaces", "formula": "Ga120Hf16Y24H18N120O77", "method": "Quenched from the melt with the learned potential PET-MAD, and partly relaxed in r²SCAN with the channel's inner planes held. The barriers use this stack's line-up, HSE06 edges for the channel, and dielectric-dependent PBE0 edges for the vibrating glass. The channel is two mirrored halves, whose backs are capped with hydrogen and face each other across a gap.", "check_against_measurements": {"summary": "Barriers for holes were compared with 18 photoemission values from three groups, mostly of simple oxides on GaN. A change of insulator within one group's values was 0.63 eV off, against 1.03 eV for predicting no change, but among the metal oxides alone it was hardly better than predicting no change. Barriers for electrons failed the same check (1.6 eV off, no better than no change), and oxynitrides, the interface's own dipole and the other properties are unchecked.", "properties": {"barrier for holes": {"bar": "missed, with an error in a change of 0.63 eV, where 0.5 was allowed and predicting no change gives 1.03", "least_change_taken_as_resolved": "0.65 eV"}}, "failed": {"barrier for electrons": "an error in a change of 1.63 eV, against a bar of 0.50 and 1.60 for predicting no change"}}, "known_limit": "Against 12 measured cases on GaN and SiC, ten of this method's conduction edges were within about 0.8 eV, as often high as low. MgO's was about 3 eV too low, and that of an oxide of Al and Ti 1.5 eV too high. So a change in the barrier for electrons between insulators was no better than predicting none.", "caveats": ["By our own rule, a cell is partly crystallised if its cations' strongest Bragg peak is over half a perfect crystal's. Glassy ones have 0.15 to 0.4 of it, and some lie between.", "The hybrid's gaps of these glasses can miss those of real films by about 2 eV either way. Silica's is 9.9 eV against a measured 8.9 (Afanas'ev and Stesmans, 2000), and MgO's barriers on GaN are 2.3 eV for holes and 0.1 for electrons, against a measured 1.2 and 2.8 (Supardan and colleagues, 2019)."], "quench_ps": 13.8, "partly_crystallised": false, "strongest_bragg_peak_of_the_cations": 0.303, "barriers_ev": {"electrons": 1.682, "holes": 1.159}, "r2scan_gap_at_one_k_point_ev": 2.33, "largest_force_left_ev_angstrom": 0.036, "structure_from_learned_potential": {"lattice_angstrom": [[9.567, 5.524, 0.0], [-9.567, 5.524, 0.0], [0.0, 0.0, 46.998]], "sites_fractional": [["Ga", 0.9939, 0.4972, 0.5974], ["Ga", 0.1575, 0.8278, 0.5986], ["Ga", 0.9924, 0.9964, 0.5997], ["Ga", 0.161, 0.3354, 0.5985], ["Ga", 0.3306, 0.6667, 0.5972], ["Ga", 0.3309, 0.1656, 0.5992], ["Ga", 0.4992, 0.4999, 0.599], ["Ga", 0.6651, 0.8276, 0.5946], ["Ga", 0.499, 0.9994, 0.588], ["Ga", 0.665, 0.3313, 0.5972], ["Ga", 0.8269, 0.661, 0.597], ["Ga", 0.829, 0.1601, 0.5936], ["N", 0.1628, 0.6647, 0.584], ["N", 0.3281, 0.9962, 0.5842], ["N", 0.1613, 0.1654, 0.5856], ["N", 0.3321, 0.5002, 0.5844], ["N", 0.4965, 0.8305, 0.5825], ["N", 0.4973, 0.3318, 0.5842], ["N", 0.6617, 0.6595, 0.5823], ["N", 0.8312, 0.9948, 0.5818], ["N", 0.6641, 0.1663, 0.5814], ["N", 0.8307, 0.497, 0.5828], ["N", 0.9955, 0.8321, 0.5842], ["N", 0.9958, 0.3315, 0.5831], ["Ga", 0.1659, 0.6664, 0.5422], ["Ga", 0.3299, 0.9997, 0.5413], ["Ga", 0.1652, 0.1663, 0.5431], ["Ga", 0.3337, 0.4995, 0.5425], ["Ga", 0.4995, 0.8308, 0.5404], ["Ga", 0.4997, 0.3337, 0.5426], ["Ga", 0.6659, 0.6644, 0.5415], ["Ga", 0.8342, 0.999, 0.5411], ["Ga", 0.6683, 0.1691, 0.54], ["Ga", 0.8335, 0.5, 0.5417], ["Ga", 0.9989, 0.8334, 0.5425], ["Ga", 0.0008, 0.3342, 0.5417], ["N", 0.0, 0.5, 0.5281], ["N", 0.1667, 0.8333, 0.5281], ["N", 0.0, 0.0, 0.5281], ["N", 0.1667, 0.3333, 0.5281], ["N", 0.3333, 0.6667, 0.5281], ["N", 0.3333, 0.1667, 0.5281], ["N", 0.5, 0.5, 0.5281], ["N", 0.6667, 0.8333, 0.5281], ["N", 0.5, 0.0, 0.5281], ["N", 0.6667, 0.3333, 0.5281], ["N", 0.8333, 0.6667, 0.5281], ["N", 0.8333, 0.1667, 0.5281], ["Ga", 0.0, 0.5, 0.4865], ["Ga", 0.1667, 0.8333, 0.4865], ["Ga", 0.0, 0.0, 0.4865], ["Ga", 0.1667, 0.3333, 0.4865], ["Ga", 0.3333, 0.6667, 0.4865], ["Ga", 0.3333, 0.1667, 0.4865], ["Ga", 0.5, 0.5, 0.4865], ["Ga", 0.6667, 0.8333, 0.4865], ["Ga", 0.5, 0.0, 0.4865], ["Ga", 0.6667, 0.3333, 0.4865], ["Ga", 0.8333, 0.6667, 0.4865], ["Ga", 0.8333, 0.1667, 0.4865], ["N", 0.1667, 0.6667, 0.4729], ["N", 0.3333, 1.0, 0.4729], ["N", 0.1667, 0.1667, 0.4729], ["N", 0.3333, 0.5, 0.4729], ["N", 0.5, 0.8333, 0.4729], ["N", 0.5, 0.3333, 0.4729], ["N", 0.6667, 0.6667, 0.4729], ["N", 0.8333, 1.0, 0.4729], ["N", 0.6667, 0.1667, 0.4729], ["N", 0.8333, 0.5, 0.4729], ["N", 0.0, 0.8333, 0.4729], ["N", 1.0, 0.3333, 0.4729], ["Ga", 0.1667, 0.6667, 0.4312], ["Ga", 0.3333, 1.0, 0.4312], ["Ga", 0.1667, 0.1667, 0.4312], ["Ga", 0.3333, 0.5, 0.4312], ["Ga", 0.5, 0.8333, 0.4312], ["Ga", 0.5, 0.3333, 0.4312], ["Ga", 0.6667, 0.6667, 0.4312], ["Ga", 0.8333, 1.0, 0.4312], ["Ga", 0.6667, 0.1667, 0.4312], ["Ga", 0.8333, 0.5, 0.4312], ["Ga", 0.0, 0.8333, 0.4312], ["Ga", 1.0, 0.3333, 0.4312], ["N", 0.0, 0.5, 0.4176], ["N", 0.1667, 0.8333, 0.4176], ["N", 0.0, 0.0, 0.4176], ["N", 0.1667, 0.3333, 0.4176], ["N", 0.3333, 0.6667, 0.4176], ["N", 0.3333, 0.1667, 0.4176], ["N", 0.5, 0.5, 0.4176], ["N", 0.6667, 0.8333, 0.4176], ["N", 0.5, 0.0, 0.4176], ["N", 0.6667, 0.3333, 0.4176], ["N", 0.8333, 0.6667, 0.4176], ["N", 0.8333, 0.1667, 0.4176], ["Ga", 0.0, 0.5, 0.376], ["Ga", 0.1667, 0.8333, 0.376], ["Ga", 0.0, 0.0, 0.376], ["Ga", 0.1667, 0.3333, 0.376], ["Ga", 0.3333, 0.6667, 0.376], ["Ga", 0.3333, 0.1667, 0.376], ["Ga", 0.5, 0.5, 0.376], ["Ga", 0.6667, 0.8333, 0.376], ["Ga", 0.5, 0.0, 0.376], ["Ga", 0.6667, 0.3333, 0.376], ["Ga", 0.8333, 0.6667, 0.376], ["Ga", 0.8333, 0.1667, 0.376], ["N", 0.1667, 0.6667, 0.3623], ["N", 0.3333, 1.0, 0.3623], ["N", 0.1667, 0.1667, 0.3623], ["N", 0.3333, 0.5, 0.3623], ["N", 0.5, 0.8333, 0.3623], ["N", 0.5, 0.3333, 0.3623], ["N", 0.6667, 0.6667, 0.3623], ["N", 0.8333, 1.0, 0.3623], ["N", 0.6667, 0.1667, 0.3623], ["N", 0.8333, 0.5, 0.3623], ["N", 0.0, 0.8333, 0.3623], ["N", 1.0, 0.3333, 0.3623], ["H", 0.3333, 1.0, 0.3406], ["H", 0.1667, 0.1667, 0.3406], ["H", 0.3333, 0.5, 0.3406], ["H", 0.5, 0.8333, 0.3406], ["H", 0.6667, 0.6667, 0.3406], ["H", 0.6667, 0.1667, 0.3406], ["H", 0.8333, 0.5, 0.3406], ["H", 0.0, 0.8333, 0.3406], ["H", 1.0, 0.3333, 0.3406], ["Ga", 0.0036, 0.5011, 0.0001], ["Ga", 0.1644, 0.8327, 0.9995], ["Ga", 0.9944, 0.9966, 0.0013], ["Ga", 0.1648, 0.3333, 0.0011], ["Ga", 0.3338, 0.6652, 0.9993], ["Ga", 0.3208, 0.1585, 0.0013], ["Ga", 0.4981, 0.4999, 0.0009], ["Ga", 0.6649, 0.8323, 0.9999], ["Ga", 0.498, 0.0018, 0.9984], ["Ga", 0.6709, 0.331, 0.0021], ["Ga", 0.8314, 0.6653, 0.001], ["Ga", 0.8293, 0.1637, 0.9983], ["N", 0.1688, 0.6681, 0.0134], ["N", 0.3302, 0.9971, 0.0136], ["N", 0.1591, 0.1648, 0.0149], ["N", 0.3324, 0.4992, 0.0141], ["N", 0.4978, 0.834, 0.0126], ["N", 0.4976, 0.3295, 0.0123], ["N", 0.6649, 0.6639, 0.0143], ["N", 0.8298, 0.9988, 0.0137], ["N", 0.6648, 0.1633, 0.0143], ["N", 0.8354, 0.5008, 0.0141], ["N", 0.9976, 0.8313, 0.0139], ["N", 0.9965, 0.3312, 0.0131], ["Ga", 0.1673, 0.6671, 0.0549], ["Ga", 0.3334, 0.9992, 0.0551], ["Ga", 0.1656, 0.1665, 0.0559], ["Ga", 0.3332, 0.5003, 0.0555], ["Ga", 0.4997, 0.8337, 0.0545], ["Ga", 0.4997, 0.3329, 0.0549], ["Ga", 0.6667, 0.6666, 0.0555], ["Ga", 0.8328, 0.0002, 0.055], ["Ga", 0.6665, 0.1654, 0.0553], ["Ga", 0.8341, 0.5005, 0.0555], ["Ga", 0.0002, 0.8332, 0.0554], ["Ga", 0.9989, 0.3326, 0.0548], ["N", 0.0, 0.5, 0.0689], ["N", 0.1667, 0.8333, 0.0689], ["N", 0.0, 0.0, 0.0689], ["N", 0.1667, 0.3333, 0.0689], ["N", 0.3333, 0.6667, 0.0689], ["N", 0.3333, 0.1667, 0.0689], ["N", 0.5, 0.5, 0.0689], ["N", 0.6667, 0.8333, 0.0689], ["N", 0.5, 0.0, 0.0689], ["N", 0.6667, 0.3333, 0.0689], ["N", 0.8333, 0.6667, 0.0689], ["N", 0.8333, 0.1667, 0.0689], ["Ga", 0.0, 0.5, 0.1105], ["Ga", 0.1667, 0.8333, 0.1105], ["Ga", 0.0, 0.0, 0.1105], ["Ga", 0.1667, 0.3333, 0.1105], ["Ga", 0.3333, 0.6667, 0.1105], ["Ga", 0.3333, 0.1667, 0.1105], ["Ga", 0.5, 0.5, 0.1105], ["Ga", 0.6667, 0.8333, 0.1105], ["Ga", 0.5, 0.0, 0.1105], ["Ga", 0.6667, 0.3333, 0.1105], ["Ga", 0.8333, 0.6667, 0.1105], ["Ga", 0.8333, 0.1667, 0.1105], ["N", 0.1667, 0.6667, 0.1241], ["N", 0.3333, 1.0, 0.1241], ["N", 0.1667, 0.1667, 0.1241], ["N", 0.3333, 0.5, 0.1241], ["N", 0.5, 0.8333, 0.1241], ["N", 0.5, 0.3333, 0.1241], ["N", 0.6667, 0.6667, 0.1241], ["N", 0.8333, 1.0, 0.1241], ["N", 0.6667, 0.1667, 0.1241], ["N", 0.8333, 0.5, 0.1241], ["N", 0.0, 0.8333, 0.1241], ["N", 1.0, 0.3333, 0.1241], ["Ga", 0.1667, 0.6667, 0.1658], ["Ga", 0.3333, 1.0, 0.1658], ["Ga", 0.1667, 0.1667, 0.1658], ["Ga", 0.3333, 0.5, 0.1658], ["Ga", 0.5, 0.8333, 0.1658], ["Ga", 0.5, 0.3333, 0.1658], ["Ga", 0.6667, 0.6667, 0.1658], ["Ga", 0.8333, 1.0, 0.1658], ["Ga", 0.6667, 0.1667, 0.1658], ["Ga", 0.8333, 0.5, 0.1658], ["Ga", 0.0, 0.8333, 0.1658], ["Ga", 1.0, 0.3333, 0.1658], ["N", 0.0, 0.5, 0.1794], ["N", 0.1667, 0.8333, 0.1794], ["N", 0.0, 0.0, 0.1794], ["N", 0.1667, 0.3333, 0.1794], ["N", 0.3333, 0.6667, 0.1794], ["N", 0.3333, 0.1667, 0.1794], ["N", 0.5, 0.5, 0.1794], ["N", 0.6667, 0.8333, 0.1794], ["N", 0.5, 0.0, 0.1794], ["N", 0.6667, 0.3333, 0.1794], ["N", 0.8333, 0.6667, 0.1794], ["N", 0.8333, 0.1667, 0.1794], ["Ga", 0.0, 0.5, 0.221], ["Ga", 0.1667, 0.8333, 0.221], ["Ga", 0.0, 0.0, 0.221], ["Ga", 0.1667, 0.3333, 0.221], ["Ga", 0.3333, 0.6667, 0.221], ["Ga", 0.3333, 0.1667, 0.221], ["Ga", 0.5, 0.5, 0.221], ["Ga", 0.6667, 0.8333, 0.221], ["Ga", 0.5, 0.0, 0.221], ["Ga", 0.6667, 0.3333, 0.221], ["Ga", 0.8333, 0.6667, 0.221], ["Ga", 0.8333, 0.1667, 0.221], ["N", 0.1667, 0.6667, 0.2347], ["N", 0.3333, 1.0, 0.2347], ["N", 0.1667, 0.1667, 0.2347], ["N", 0.3333, 0.5, 0.2347], ["N", 0.5, 0.8333, 0.2347], ["N", 0.5, 0.3333, 0.2347], ["N", 0.6667, 0.6667, 0.2347], ["N", 0.8333, 1.0, 0.2347], ["N", 0.6667, 0.1667, 0.2347], ["N", 0.8333, 0.5, 0.2347], ["N", 0.0, 0.8333, 0.2347], ["N", 1.0, 0.3333, 0.2347], ["H", 0.3333, 1.0, 0.2564], ["H", 0.1667, 0.1667, 0.2564], ["H", 0.3333, 0.5, 0.2564], ["H", 0.5, 0.8333, 0.2564], ["H", 0.6667, 0.6667, 0.2564], ["H", 0.6667, 0.1667, 0.2564], ["H", 0.8333, 0.5, 0.2564], ["H", 0.0, 0.8333, 0.2564], ["H", 1.0, 0.3333, 0.2564], ["O", 0.8046, 0.1296, 0.6316], ["Y", 0.5984, 0.8811, 0.7541], ["O", 0.605, 0.5866, 0.743], ["O", 0.167, 0.3684, 0.6378], ["O", 0.0365, 0.5262, 0.8521], ["O", 0.8023, 0.5647, 0.8644], ["O", 0.3457, 0.0106, 0.6931], ["Hf", 0.851, 0.4965, 0.9384], ["O", 0.3337, 0.1514, 0.7424], ["Y", 0.1989, 0.8858, 0.7247], ["O", 0.919, 0.9018, 0.8538], ["O", 0.9966, 0.9899, 0.9615], ["Hf", 0.3192, 0.49, 0.9337], ["O", 0.4882, 0.739, 0.7168], ["O", 0.1481, 0.8293, 0.9602], ["O", 0.6643, 0.5005, 0.8203], ["O", 0.7499, 0.7333, 0.7964], ["Hf", 0.658, 0.6701, 0.9358], ["O", 0.5726, 0.9321, 0.6676], ["Y", 0.4311, 0.4137, 0.8323], ["Y", 0.6676, 0.4669, 0.6638], ["O", 0.7235, 0.3316, 0.6926], ["O", 0.8753, 0.302, 0.7459], ["Hf", 0.1969, 0.7291, 0.7869], ["O", 0.7349, 0.0656, 0.788], ["Y", 0.8342, 0.9877, 0.8885], ["Y", 0.1494, 0.7715, 0.8551], ["O", 0.4964, 0.4959, 0.6394], ["Y", 0.2024, 0.7021, 0.9313], ["O", 0.9974, 0.6708, 0.9151], ["O", 0.2388, 0.7154, 0.6897], ["Hf", 0.6587, 0.1223, 0.9335], ["O", 0.3103, 0.5105, 0.6848], ["O", 0.3635, 0.7337, 0.7646], ["O", 0.3144, 0.307, 0.9164], ["O", 0.9277, 0.1577, 0.8507], ["O", 0.814, 0.8947, 0.7464], ["O", 0.2944, 0.7818, 0.8236], ["O", 0.5299, 0.1946, 0.9085], ["O", 0.4997, 0.3093, 0.8612], ["Y", 0.5113, 0.7015, 0.669], ["Y", 0.4059, 0.3851, 0.7386], ["Hf", 0.1685, 0.5362, 0.6615], ["O", 0.6899, 0.3378, 0.9624], ["O", 0.8792, 0.1353, 0.6872], ["O", 0.6697, 0.4865, 0.9175], ["Y", 0.0003, 0.3528, 0.8808], ["O", 0.2021, 0.9999, 0.8484], ["Hf", 0.1266, 0.1634, 0.9376], ["O", 0.322, 0.6398, 0.96], ["O", 0.0007, 0.1791, 0.9087], ["O", 0.7661, 0.3021, 0.8519], ["O", 0.6551, 0.8086, 0.6323], ["O", 0.4947, 0.4978, 0.9604], ["Hf", 0.7838, 0.735, 0.7212], ["Y", 0.8424, 0.2956, 0.6614], ["O", 0.5406, 0.1424, 0.8013], ["O", 0.1531, 0.8295, 0.6379], ["Y", 0.469, 0.7646, 0.8764], ["Y", 0.3181, 0.1466, 0.8825], ["O", 0.5786, 0.0632, 0.7416], ["Hf", 0.8652, 0.4968, 0.8299], ["O", 0.5001, 0.0269, 0.9597], ["O", 0.8303, 0.6113, 0.694], ["O", 0.4934, 0.6415, 0.9119], ["O", 0.4953, 0.6114, 0.8501], ["O", 0.2312, 0.2567, 0.8531], ["O", 0.2958, 0.7996, 0.8895], ["Hf", 0.6745, 0.3709, 0.8822], ["O", 0.9982, 0.4872, 0.6369], ["Y", 0.7079, 0.0908, 0.8318], ["O", 0.2909, 0.1589, 0.9631], ["Y", 0.5216, 0.1891, 0.7127], ["O", 0.2239, 0.4181, 0.7377], ["O", 0.3346, 0.1639, 0.6375], ["O", 0.3336, 0.6878, 0.6371], ["Y", 0.0033, 0.2567, 0.7228], ["O", 0.0133, 0.6877, 0.8107], ["O", 0.4689, 0.3539, 0.6944], ["Hf", 0.6809, 0.5173, 0.7777], ["O", 0.9537, 0.9731, 0.6391], ["O", 0.4399, 0.3691, 0.7856], ["O", 0.0253, 0.4309, 0.6945], ["O", 0.8628, 0.6532, 0.7536], ["O", 0.8201, 0.342, 0.9096], ["Y", 0.7235, 0.7107, 0.8419], ["O", 0.1187, 0.6448, 0.7432], ["Y", 0.4872, 0.2989, 0.9441], ["Y", 0.9483, 0.8575, 0.7786], ["O", 0.8051, 0.4165, 0.7904], ["O", 0.7431, 0.8, 0.6837], ["O", 0.6451, 0.984, 0.9054], ["O", 0.1852, 0.5055, 0.9084], ["O", 0.0109, 0.8665, 0.7108], ["Y", 0.8854, 0.4903, 0.7261], ["O", 0.0979, 0.0691, 0.7971], ["O", 0.823, 0.8086, 0.9127], ["O", 0.2, 0.8977, 0.7728], ["O", 0.1312, 0.0079, 0.9119], ["O", 0.0106, 0.5202, 0.961], ["Y", 0.9666, 0.8029, 0.6624], ["O", 0.8062, 0.1498, 0.9599], ["O", 0.8302, 0.6615, 0.9602], ["O", 0.637, 0.3515, 0.7485], ["O", 0.661, 0.8975, 0.8528], ["O", 0.6623, 0.8033, 0.9622], ["Hf", 0.2834, 0.6198, 0.7257], ["Y", 0.3612, 0.9005, 0.659], ["Hf", 0.0692, 0.0822, 0.8378], ["O", 0.8173, 0.6402, 0.6355], ["Hf", 0.0011, 0.8395, 0.9349], ["O", 0.6827, 0.3205, 0.6354], ["Y", 0.3415, 0.1225, 0.7876], ["Hf", 0.6939, 0.2132, 0.7711], ["O", 0.1732, 0.3367, 0.9613], ["Y", 0.3173, 0.32, 0.6604], ["Hf", 0.7798, 0.9773, 0.6587]]}, "structure_after_r2scan": {"lattice_angstrom": [[9.567, 5.524, 0.0], [-9.567, 5.524, 0.0], [0.0, 0.0, 46.998]], "sites_fractional": [["Ga", 0.9986, 0.4984, 0.5981], ["Ga", 0.1621, 0.8288, 0.5988], ["Ga", 0.9955, 0.9966, 0.5997], ["Ga", 0.1645, 0.3352, 0.599], ["Ga", 0.3339, 0.6664, 0.5978], ["Ga", 0.334, 0.1656, 0.5989], ["Ga", 0.5033, 0.5001, 0.5993], ["Ga", 0.668, 0.8281, 0.5953], ["Ga", 0.5019, 0.0002, 0.588], ["Ga", 0.6692, 0.3324, 0.5977], ["Ga", 0.8309, 0.6621, 0.5974], ["Ga", 0.832, 0.1604, 0.5941], ["N", 0.1667, 0.6652, 0.5842], ["N", 0.331, 0.9966, 0.5838], ["N", 0.164, 0.1658, 0.5855], ["N", 0.3354, 0.5002, 0.5847], ["N", 0.4994, 0.8309, 0.5828], ["N", 0.5013, 0.3324, 0.5843], ["N", 0.6653, 0.6604, 0.5826], ["N", 0.8337, 0.9951, 0.582], ["N", 0.6677, 0.167, 0.5818], ["N", 0.8351, 0.4982, 0.5831], ["N", 0.9993, 0.8327, 0.5844], ["N", 0.9992, 0.3321, 0.5835], ["Ga", 0.1662, 0.6664, 0.5425], ["Ga", 0.3301, 0.9997, 0.5414], ["Ga", 0.1653, 0.1665, 0.5432], ["Ga", 0.334, 0.4995, 0.5427], ["Ga", 0.4997, 0.8306, 0.5407], ["Ga", 0.5004, 0.334, 0.5427], ["Ga", 0.6664, 0.6644, 0.5418], ["Ga", 0.8344, 0.999, 0.5413], ["Ga", 0.6689, 0.1695, 0.5403], ["Ga", 0.8341, 0.5003, 0.5421], ["Ga", 0.9993, 0.8335, 0.5427], ["Ga", 0.0013, 0.3344, 0.5421], ["N", 0.0, 0.5, 0.5281], ["N", 0.1667, 0.8333, 0.5281], ["N", 0.0, 0.0, 0.5281], ["N", 0.1667, 0.3333, 0.5281], ["N", 0.3333, 0.6667, 0.5281], ["N", 0.3333, 0.1667, 0.5281], ["N", 0.5, 0.5, 0.5281], ["N", 0.6667, 0.8333, 0.5281], ["N", 0.5, 0.0, 0.5281], ["N", 0.6667, 0.3333, 0.5281], ["N", 0.8333, 0.6667, 0.5281], ["N", 0.8333, 0.1667, 0.5281], ["Ga", 0.0, 0.5, 0.4865], ["Ga", 0.1667, 0.8333, 0.4865], ["Ga", 0.0, 0.0, 0.4865], ["Ga", 0.1667, 0.3333, 0.4865], ["Ga", 0.3333, 0.6667, 0.4865], ["Ga", 0.3333, 0.1667, 0.4865], ["Ga", 0.5, 0.5, 0.4865], ["Ga", 0.6667, 0.8333, 0.4865], ["Ga", 0.5, 0.0, 0.4865], ["Ga", 0.6667, 0.3333, 0.4865], ["Ga", 0.8333, 0.6667, 0.4865], ["Ga", 0.8333, 0.1667, 0.4865], ["N", 0.1667, 0.6667, 0.4729], ["N", 0.3333, 1.0, 0.4729], ["N", 0.1667, 0.1667, 0.4729], ["N", 0.3333, 0.5, 0.4729], ["N", 0.5, 0.8333, 0.4729], ["N", 0.5, 0.3333, 0.4729], ["N", 0.6667, 0.6667, 0.4729], ["N", 0.8333, 1.0, 0.4729], ["N", 0.6667, 0.1667, 0.4729], ["N", 0.8333, 0.5, 0.4729], ["N", 0.0, 0.8333, 0.4729], ["N", 1.0, 0.3333, 0.4729], ["Ga", 0.1667, 0.6667, 0.4312], ["Ga", 0.3333, 1.0, 0.4312], ["Ga", 0.1667, 0.1667, 0.4312], ["Ga", 0.3333, 0.5, 0.4312], ["Ga", 0.5, 0.8333, 0.4312], ["Ga", 0.5, 0.3333, 0.4312], ["Ga", 0.6667, 0.6667, 0.4312], ["Ga", 0.8333, 1.0, 0.4312], ["Ga", 0.6667, 0.1667, 0.4312], ["Ga", 0.8333, 0.5, 0.4312], ["Ga", 0.0, 0.8333, 0.4312], ["Ga", 1.0, 0.3333, 0.4312], ["N", 0.0, 0.5, 0.4176], ["N", 0.1667, 0.8333, 0.4176], ["N", 0.0, 0.0, 0.4176], ["N", 0.1667, 0.3333, 0.4176], ["N", 0.3333, 0.6667, 0.4176], ["N", 0.3333, 0.1667, 0.4176], ["N", 0.5, 0.5, 0.4176], ["N", 0.6667, 0.8333, 0.4176], ["N", 0.5, 0.0, 0.4176], ["N", 0.6667, 0.3333, 0.4176], ["N", 0.8333, 0.6667, 0.4176], ["N", 0.8333, 0.1667, 0.4176], ["Ga", 0.0, 0.5, 0.376], ["Ga", 0.1667, 0.8333, 0.376], ["Ga", 0.0, 0.0, 0.376], ["Ga", 0.1667, 0.3333, 0.376], ["Ga", 0.3333, 0.6667, 0.376], ["Ga", 0.3333, 0.1667, 0.376], ["Ga", 0.5, 0.5, 0.376], ["Ga", 0.6667, 0.8333, 0.376], ["Ga", 0.5, 0.0, 0.376], ["Ga", 0.6667, 0.3333, 0.376], ["Ga", 0.8333, 0.6667, 0.376], ["Ga", 0.8333, 0.1667, 0.376], ["N", 0.1667, 0.6667, 0.3623], ["N", 0.3333, 1.0, 0.3623], ["N", 0.1667, 0.1667, 0.3623], ["N", 0.3333, 0.5, 0.3623], ["N", 0.5, 0.8333, 0.3623], ["N", 0.5, 0.3333, 0.3623], ["N", 0.6667, 0.6667, 0.3623], ["N", 0.8333, 1.0, 0.3623], ["N", 0.6667, 0.1667, 0.3623], ["N", 0.8333, 0.5, 0.3623], ["N", 0.0, 0.8333, 0.3623], ["N", 1.0, 0.3333, 0.3623], ["H", 0.3333, 1.0, 0.3406], ["H", 0.1667, 0.1667, 0.3406], ["H", 0.3333, 0.5, 0.3406], ["H", 0.5, 0.8333, 0.3406], ["H", 0.6667, 0.6667, 0.3406], ["H", 0.6667, 0.1667, 0.3406], ["H", 0.8333, 0.5, 0.3406], ["H", 0.0, 0.8333, 0.3406], ["H", 1.0, 0.3333, 0.3406], ["Ga", 0.0056, 0.5049, 0.9999], ["Ga", 0.1665, 0.8362, 0.9995], ["Ga", 0.9969, 0.0011, 0.0012], ["Ga", 0.1672, 0.3373, 0.0006], ["Ga", 0.3353, 0.6686, 0.9989], ["Ga", 0.3235, 0.1621, 0.0009], ["Ga", 0.5001, 0.5048, 0.0005], ["Ga", 0.6664, 0.8363, 0.9992], ["Ga", 0.5014, 0.0053, 0.9975], ["Ga", 0.6734, 0.3345, 0.0017], ["Ga", 0.8332, 0.6699, 0.0009], ["Ga", 0.8329, 0.1683, 0.9984], ["N", 0.1708, 0.6715, 0.0133], ["N", 0.3334, 0.0008, 0.0133], ["N", 0.1619, 0.1688, 0.0147], ["N", 0.3344, 0.5029, 0.0139], ["N", 0.4995, 0.837, 0.0123], ["N", 0.5003, 0.3339, 0.0119], ["N", 0.6667, 0.6682, 0.014], ["N", 0.8316, 0.002, 0.0135], ["N", 0.6673, 0.167, 0.0141], ["N", 0.8371, 0.5047, 0.0138], ["N", 0.9998, 0.8353, 0.0138], ["N", 0.9999, 0.3359, 0.0131], ["Ga", 0.1677, 0.6676, 0.0548], ["Ga", 0.3339, 0.9996, 0.0548], ["Ga", 0.1658, 0.167, 0.0557], ["Ga", 0.3333, 0.5007, 0.0553], ["Ga", 0.4998, 0.8342, 0.0542], ["Ga", 0.5, 0.3334, 0.0547], ["Ga", 0.6668, 0.6673, 0.0553], ["Ga", 0.8328, 0.0004, 0.0549], ["Ga", 0.6665, 0.1656, 0.0551], ["Ga", 0.8343, 0.5009, 0.0553], ["Ga", 0.0004, 0.8337, 0.0553], ["Ga", 0.9994, 0.3332, 0.0548], ["N", 0.0, 0.5, 0.0689], ["N", 0.1667, 0.8333, 0.0689], ["N", 0.0, 0.0, 0.0689], ["N", 0.1667, 0.3333, 0.0689], ["N", 0.3333, 0.6667, 0.0689], ["N", 0.3333, 0.1667, 0.0689], ["N", 0.5, 0.5, 0.0689], ["N", 0.6667, 0.8333, 0.0689], ["N", 0.5, 0.0, 0.0689], ["N", 0.6667, 0.3333, 0.0689], ["N", 0.8333, 0.6667, 0.0689], ["N", 0.8333, 0.1667, 0.0689], ["Ga", 0.0, 0.5, 0.1105], ["Ga", 0.1667, 0.8333, 0.1105], ["Ga", 0.0, 0.0, 0.1105], ["Ga", 0.1667, 0.3333, 0.1105], ["Ga", 0.3333, 0.6667, 0.1105], ["Ga", 0.3333, 0.1667, 0.1105], ["Ga", 0.5, 0.5, 0.1105], ["Ga", 0.6667, 0.8333, 0.1105], ["Ga", 0.5, 0.0, 0.1105], ["Ga", 0.6667, 0.3333, 0.1105], ["Ga", 0.8333, 0.6667, 0.1105], ["Ga", 0.8333, 0.1667, 0.1105], ["N", 0.1667, 0.6667, 0.1241], ["N", 0.3333, 1.0, 0.1241], ["N", 0.1667, 0.1667, 0.1241], ["N", 0.3333, 0.5, 0.1241], ["N", 0.5, 0.8333, 0.1241], ["N", 0.5, 0.3333, 0.1241], ["N", 0.6667, 0.6667, 0.1241], ["N", 0.8333, 1.0, 0.1241], ["N", 0.6667, 0.1667, 0.1241], ["N", 0.8333, 0.5, 0.1241], ["N", 0.0, 0.8333, 0.1241], ["N", 1.0, 0.3333, 0.1241], ["Ga", 0.1667, 0.6667, 0.1658], ["Ga", 0.3333, 1.0, 0.1658], ["Ga", 0.1667, 0.1667, 0.1658], ["Ga", 0.3333, 0.5, 0.1658], ["Ga", 0.5, 0.8333, 0.1658], ["Ga", 0.5, 0.3333, 0.1658], ["Ga", 0.6667, 0.6667, 0.1658], ["Ga", 0.8333, 1.0, 0.1658], ["Ga", 0.6667, 0.1667, 0.1658], ["Ga", 0.8333, 0.5, 0.1658], ["Ga", 0.0, 0.8333, 0.1658], ["Ga", 1.0, 0.3333, 0.1658], ["N", 0.0, 0.5, 0.1794], ["N", 0.1667, 0.8333, 0.1794], ["N", 0.0, 0.0, 0.1794], ["N", 0.1667, 0.3333, 0.1794], ["N", 0.3333, 0.6667, 0.1794], ["N", 0.3333, 0.1667, 0.1794], ["N", 0.5, 0.5, 0.1794], ["N", 0.6667, 0.8333, 0.1794], ["N", 0.5, 0.0, 0.1794], ["N", 0.6667, 0.3333, 0.1794], ["N", 0.8333, 0.6667, 0.1794], ["N", 0.8333, 0.1667, 0.1794], ["Ga", 0.0, 0.5, 0.221], ["Ga", 0.1667, 0.8333, 0.221], ["Ga", 0.0, 0.0, 0.221], ["Ga", 0.1667, 0.3333, 0.221], ["Ga", 0.3333, 0.6667, 0.221], ["Ga", 0.3333, 0.1667, 0.221], ["Ga", 0.5, 0.5, 0.221], ["Ga", 0.6667, 0.8333, 0.221], ["Ga", 0.5, 0.0, 0.221], ["Ga", 0.6667, 0.3333, 0.221], ["Ga", 0.8333, 0.6667, 0.221], ["Ga", 0.8333, 0.1667, 0.221], ["N", 0.1667, 0.6667, 0.2347], ["N", 0.3333, 1.0, 0.2347], ["N", 0.1667, 0.1667, 0.2347], ["N", 0.3333, 0.5, 0.2347], ["N", 0.5, 0.8333, 0.2347], ["N", 0.5, 0.3333, 0.2347], ["N", 0.6667, 0.6667, 0.2347], ["N", 0.8333, 1.0, 0.2347], ["N", 0.6667, 0.1667, 0.2347], ["N", 0.8333, 0.5, 0.2347], ["N", 0.0, 0.8333, 0.2347], ["N", 1.0, 0.3333, 0.2347], ["H", 0.3333, 1.0, 0.2564], ["H", 0.1667, 0.1667, 0.2564], ["H", 0.3333, 0.5, 0.2564], ["H", 0.5, 0.8333, 0.2564], ["H", 0.6667, 0.6667, 0.2564], ["H", 0.6667, 0.1667, 0.2564], ["H", 0.8333, 0.5, 0.2564], ["H", 0.0, 0.8333, 0.2564], ["H", 1.0, 0.3333, 0.2564], ["O", 0.8115, 0.1306, 0.6321], ["Y", 0.6108, 0.88, 0.7563], ["O", 0.6189, 0.5867, 0.7414], ["O", 0.1753, 0.3662, 0.6384], ["O", 0.0398, 0.5277, 0.852], ["O", 0.8108, 0.5751, 0.8638], ["O", 0.3572, 0.0093, 0.6938], ["Hf", 0.8574, 0.5137, 0.9384], ["O", 0.3417, 0.1485, 0.7414], ["Y", 0.2122, 0.8976, 0.7263], ["O", 0.9154, 0.9002, 0.8503], ["O", 0.0008, 0.9993, 0.9615], ["Hf", 0.322, 0.4995, 0.9322], ["O", 0.4972, 0.7406, 0.7187], ["O", 0.1504, 0.8359, 0.9603], ["O", 0.6686, 0.4958, 0.82], ["O", 0.7474, 0.7259, 0.7961], ["Hf", 0.6563, 0.6791, 0.9343], ["O", 0.5817, 0.9328, 0.6686], ["Y", 0.4327, 0.4044, 0.8297], ["Y", 0.6803, 0.4706, 0.6647], ["O", 0.7365, 0.3342, 0.6931], ["O", 0.8823, 0.2969, 0.7467], ["Hf", 0.2091, 0.7302, 0.7888], ["O", 0.7326, 0.0617, 0.7912], ["Y", 0.836, 0.9921, 0.8877], ["Y", 0.135, 0.7704, 0.8575], ["O", 0.5058, 0.4952, 0.6395], ["Y", 0.2091, 0.7134, 0.9308], ["O", 0.0034, 0.6831, 0.9144], ["O", 0.2519, 0.7127, 0.6905], ["Hf", 0.6766, 0.1521, 0.9341], ["O", 0.3229, 0.5079, 0.6856], ["O", 0.3748, 0.7331, 0.7675], ["O", 0.3188, 0.3158, 0.9161], ["O", 0.9274, 0.1562, 0.85], ["O", 0.827, 0.896, 0.7481], ["O", 0.2959, 0.7658, 0.8278], ["O", 0.5349, 0.21, 0.909], ["O", 0.5043, 0.3143, 0.8611], ["Y", 0.5224, 0.7032, 0.6703], ["Y", 0.4185, 0.3893, 0.7367], ["Hf", 0.18, 0.5337, 0.6627], ["O", 0.6942, 0.3453, 0.9616], ["O", 0.8923, 0.1377, 0.6874], ["O", 0.6731, 0.4998, 0.9171], ["Y", 0.992, 0.3504, 0.8812], ["O", 0.1998, 0.9984, 0.8498], ["Hf", 0.1318, 0.1725, 0.9373], ["O", 0.3242, 0.6463, 0.9595], ["O", 0.0102, 0.1843, 0.9075], ["O", 0.7716, 0.3092, 0.8528], ["O", 0.6614, 0.8098, 0.633], ["O", 0.4983, 0.5091, 0.9599], ["Hf", 0.8026, 0.7421, 0.722], ["Y", 0.8546, 0.2983, 0.6619], ["O", 0.5456, 0.1515, 0.8021], ["O", 0.163, 0.8316, 0.638], ["Y", 0.4284, 0.736, 0.8662], ["Y", 0.3224, 0.1521, 0.8828], ["O", 0.5871, 0.0609, 0.7431], ["Hf", 0.8691, 0.4983, 0.8297], ["O", 0.513, 0.0333, 0.9589], ["O", 0.8463, 0.6147, 0.6947], ["O", 0.4932, 0.6492, 0.9096], ["O", 0.4861, 0.5998, 0.8449], ["O", 0.2364, 0.2572, 0.8522], ["O", 0.2931, 0.8044, 0.8889], ["Hf", 0.6785, 0.3813, 0.8824], ["O", 0.0114, 0.4904, 0.6375], ["Y", 0.7045, 0.0898, 0.8356], ["O", 0.2966, 0.1664, 0.9628], ["Y", 0.5362, 0.188, 0.713], ["O", 0.2348, 0.4212, 0.7387], ["O", 0.339, 0.1624, 0.637], ["O", 0.341, 0.6861, 0.6377], ["Y", 0.0144, 0.2574, 0.7235], ["O", 0.02, 0.6953, 0.811], ["O", 0.4813, 0.3512, 0.6938], ["Hf", 0.6868, 0.5148, 0.7773], ["O", 0.9606, 0.9734, 0.639], ["O", 0.4525, 0.3724, 0.7832], ["O", 0.0357, 0.4313, 0.6955], ["O", 0.8754, 0.656, 0.7543], ["O", 0.8276, 0.3623, 0.91], ["Y", 0.7182, 0.7074, 0.8415], ["O", 0.1314, 0.648, 0.7455], ["Y", 0.4905, 0.3121, 0.9439], ["Y", 0.9553, 0.8486, 0.7824], ["O", 0.8159, 0.4188, 0.7901], ["O", 0.7537, 0.8019, 0.6844], ["O", 0.6984, 0.0664, 0.8996], ["O", 0.1865, 0.5127, 0.9072], ["O", 0.0246, 0.8727, 0.7102], ["Y", 0.8946, 0.4895, 0.7273], ["O", 0.1096, 0.0706, 0.7971], ["O", 0.8272, 0.8172, 0.9125], ["O", 0.2165, 0.9, 0.7747], ["O", 0.1371, 0.0149, 0.9122], ["O", 0.0126, 0.5296, 0.9611], ["Y", 0.9781, 0.8057, 0.6627], ["O", 0.8219, 0.1674, 0.96], ["O", 0.8326, 0.672, 0.9602], ["O", 0.6482, 0.3502, 0.7482], ["O", 0.6452, 0.8849, 0.8547], ["O", 0.6639, 0.8124, 0.9613], ["Hf", 0.2941, 0.623, 0.7277], ["Y", 0.3676, 0.8956, 0.66], ["Hf", 0.0733, 0.0841, 0.8373], ["O", 0.8266, 0.6438, 0.6359], ["Hf", 0.0044, 0.8495, 0.9351], ["O", 0.6946, 0.3252, 0.6357], ["Y", 0.3485, 0.1259, 0.7865], ["Hf", 0.7017, 0.2111, 0.7726], ["O", 0.1784, 0.345, 0.961], ["Y", 0.3278, 0.3189, 0.6605], ["Hf", 0.7886, 0.9787, 0.6593]]}, "definitions": "The barrier for holes is the channel's valence edge less the insulator's, and that for electrons is the insulator's conduction edge less the channel's. By our own rule, the glass's valence edge passes over one filled level for every 20 anions, which in oxides usually puts it 0.2 to 0.7 eV under the highest, and with nitrogen can put it further. Its conduction edge passes over up to as many empty levels that are spread over fewer than ten atoms.", "run_times": ["r²SCAN and HSE06 on the channel's crystal (4 atoms): 11 s on 16 vCPUs (Intel Xeon).", "melt, quench and vibrations of the glass with PET-MAD, 6 runs (100 atoms): 817 to 2,435 s each on 4 vCPUs (AMD EPYC, Intel Xeon).", "r²SCAN relaxation of the glass in the DFT code, 6 runs (100 atoms): 162 to 617 s each on 16 vCPUs (AMD EPYC, Intel Xeon).", "levels of the glass in the DFT code, once with HSE06 and twice with dielectric-dependent PBE0, 6 runs (100 atoms): 438 to 1,400 s each on 16 vCPUs (AMD EPYC, Intel Xeon).", "melt and quench of the insulator on the channel with PET-MAD, 10 runs (285 atoms): 632 to 1,278 s each on 16 vCPUs (AMD EPYC, Intel Xeon).", "r²SCAN relaxation of the stack in the DFT code, 10 runs (375 atoms): 491 to 1,582 s each on 16 vCPUs (AMD EPYC, Intel Xeon)."]}